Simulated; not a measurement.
{"formula": "RbTlTcBr6", "space_group": "C2/c", "property": "altermagnetism and spin splitting", "method": {"name": "r²SCAN+rVV10", "program": "dft", "known_error": "Its classing of a given order agreed with a second analysis for all 137 antiferromagnets in our tests, so it is as sure as the calculated order and structure."}, "notes": ["These values belong to the calculated collinear order, which may well not be the real one, and another order would have others.", "The values leave out spin–orbit coupling.", "The remaining notes are on the crystal's structure and ground state.", "Without a U, the gap in r²SCAN+rVV10 of a compound with moments on an open d shell can be several times too narrow.", "r²SCAN+rVV10 can choose the wrong magnetic order, or give one to a crystal that really has none."], "structure": {"cell": {"a": 7.505, "b": 14.271, "c": 12.023, "beta": 91.87}, "sites": [["Rb", "4a", 0, 0, 0], ["Tl", "4e", 0, 0.3509, 0.25], ["Tc", "4e", 0, 0.6761, 0.25], ["Br", "8f", 0.1157, 0.4493, 0.6241], ["Br", "8f", 0.1235, 0.2008, 0.6239], ["Br", "8f", 0.2113, 0.1779, 0.137]], "relaxed_in": "r²SCAN+rVV10", "starting_structure": "a calculated one from the Alexandria database"}, "values": {"is_altermagnet": false, "largest_spin_moment_within_a_sphere_μB": 2.15}, "ground_state": {"method": "r²SCAN+rVV10", "program": "dft", "energy_above_hull_meV_per_atom": 105, "magnetic_order": "antiferromagnetic"}, "notes_on_the_results": {"notes": ["In the calculated order, spins are opposed in all of the Tc–Tc pairs at 7.29 Å and in half at 7.50 Å. The real crystal's pattern can be another.", "It isn't an altermagnet, since a translation takes one spin's atoms to the other's, which makes the two spins' bands the same at every k-point. None of the orders that were searched is one.", "The remaining notes are on the crystal's structure and ground state.", "The crystal's relaxation began in space group P-31c with 18 atoms in the primitive cell, and didn't keep that symmetry."]}}